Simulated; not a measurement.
{"material": "MgAu2Ga", "structure_type": "space group P6_3/mmc", "space_group": "P6_3/mmc (194)", "method": "Plane-wave PAW DFT, on a perfect, fully ordered crystal. r²SCAN, PBEsol and RPBE each relaxed it at 0 K within its space group, and searched its primitive cell for a lower electronic or magnetic state. Each keeps its own lattice. The main method is r²SCAN, whose lattice and moments any further method takes, with no such search. Spin–orbit coupling is left out unless it's named. The linearised Boltzmann equation was solved with harmonic phonons and their couplings from density-functional perturbation theory. It leaves out thermal expansion, anharmonicity, defects, and scattering by other electrons or by spins. A mean resistivity is that of the mean conductivity. A mean free path is the Fermi surface's ρλ over the resistivity, unless it's weighted by the current.", "lab_check": "This method missed its lab check. At room temperature the main method differed from the measured phonon-limited resistivities of 10 compounds by a factor of 1.6 on average (7 too low). Studies of one compound can differ by 70%. It differed from 16 less certain values, most of which include defects' resistance, by a factor of 1.9 on average (15 too low).", "conventional_cell_by_method": {"r²SCAN": {"a_A": 4.3851, "c_A": 8.687}, "PBEsol": {"a_A": 4.3763, "c_A": 8.6148}, "RPBE": {"a_A": 4.4839, "c_A": 8.8609}}, "primitive_cell_in_r²SCAN": {"vectors_A": [[4.3851, 0.0, 0.0], [-2.1926, 3.7976, 0.0], [0.0, 0.0, 8.687]], "fractional_sites": [["Mg", 0.3333, 0.6667, 0.25], ["Mg", 0.6667, 0.3333, 0.75], ["Au", 0.3333, 0.6667, 0.5901], ["Au", 0.6667, 0.3333, 0.0901], ["Au", 0.6667, 0.3333, 0.4099], ["Au", 0.3333, 0.6667, 0.9099], ["Ga", 0.0, 0.0, 0.0], ["Ga", 0.0, 0.0, 0.5]]}, "by_method": {"r²SCAN": {"resistivity_uohm_cm": {"295 K": {"along a": 6.63, "along c": 19.2, "mean": 8.48}, "373 K": {"along a": 8.47, "along c": 24.6, "mean": 10.8}, "673 K": {"along a": 15.5, "along c": 45.2, "mean": 19.9}}, "at_295_K": {"mean_free_path_nm": {"along a": 17.2, "along c": 13.7}, "current_weighted_mean_free_path_nm": {"along a": 18.0, "along c": 14.5}}, "on_the_0_K_Fermi_surface": {"electron_phonon_coupling": 0.309, "transport_coupling": {"along a": 0.315, "along c": 0.31}, "log_mean_phonon_meV": 10.4, "squared_plasma_energy_eV2": {"along a": 54.5, "along c": 18.6}}}, "PBEsol": {"resistivity_uohm_cm": {"295 K": {"along a": 6.39, "along c": 18.8, "mean": 8.19}, "373 K": {"along a": 8.14, "along c": 24.0, "mean": 10.4}, "673 K": {"along a": 14.8, "along c": 44.1, "mean": 19.1}}, "at_295_K": {"mean_free_path_nm": {"along a": 17.5, "along c": 13.7}, "current_weighted_mean_free_path_nm": {"along a": 18.3, "along c": 14.6}}, "on_the_0_K_Fermi_surface": {"electron_phonon_coupling": 0.296, "transport_coupling": {"along a": 0.298, "along c": 0.295}, "log_mean_phonon_meV": 10.3, "squared_plasma_energy_eV2": {"along a": 53.2, "along c": 18.1}}}, "RPBE": {"resistivity_uohm_cm": {"295 K": {"along a": 8.59, "along c": 29.4, "mean": 11.2}, "373 K": {"along a": 11.0, "along c": 37.6, "mean": 14.3}, "673 K": {"along a": 20.0, "along c": 68.4, "mean": 26.2}}, "at_295_K": {"mean_free_path_nm": {"along a": 13.6, "along c": 10.6}, "current_weighted_mean_free_path_nm": {"along a": 14.3, "along c": 11.6}}, "on_the_0_K_Fermi_surface": {"electron_phonon_coupling": 0.371, "transport_coupling": {"along a": 0.366, "along c": 0.365}, "log_mean_phonon_meV": 8.9, "squared_plasma_energy_eV2": {"along a": 49.1, "along c": 14.4}}}, "r²SCAN with spin–orbit coupling": {"resistivity_uohm_cm": {"295 K": {"along a": 7.39, "along c": 20.7, "mean": 9.4}, "373 K": {"along a": 9.45, "along c": 26.5, "mean": 12.0}, "673 K": {"along a": 17.4, "along c": 49.0, "mean": 22.1}}, "at_295_K": {"mean_free_path_nm": {"along a": 16.1, "along c": 13.4}, "current_weighted_mean_free_path_nm": {"along a": 16.8, "along c": 14.0}}, "on_the_0_K_Fermi_surface": {"electron_phonon_coupling": 0.306, "transport_coupling": {"along a": 0.316, "along c": 0.307}, "log_mean_phonon_meV": 10.5, "squared_plasma_energy_eV2": {"along a": 49.2, "along c": 17.1}}}}, "mean_resistivity_at_295_K": {"range_across_methods_as_percent_of_their_mean": 33.0, "over_copper's_in_the_same_functional": {"r²SCAN": 5.11, "PBEsol": 5.05, "RPBE": 6.03, "r²SCAN with spin–orbit coupling": 5.67}}, "convergence_in_r²SCAN_at_295_K": {"meshes": {"electrons": [16, 16, 8], "phonons": [4, 4, 2], "scattering": [16, 16, 8]}, "compared_with": "only a scattering mesh of half the divisions", "largest_change_of_the_resistivity_along_an_axis_percent": 0.8}, "run_times": ["r²SCAN relaxation of the crystal, with a search for lower electronic states, in the DFT code (8 atoms): 56 s on 32 vCPUs (Intel Xeon).", "PBEsol relaxation of the crystal, with a search for lower electronic states, in the DFT code (8 atoms): 52 s on 32 vCPUs (Intel Xeon).", "RPBE relaxation of the crystal, with a search for lower electronic states, in the DFT code (8 atoms): 66 s on 32 vCPUs (AMD EPYC 9755).", "r²SCAN phonons and phonon-limited resistivity, in the DFT code, 2 runs (8 atoms): 94 s each on one H100.", "PBEsol phonons and phonon-limited resistivity, in the DFT code, 2 runs (8 atoms): 58 to 76 s each on one H100.", "RPBE phonons and phonon-limited resistivity, in the DFT code, 2 runs (8 atoms): 76 to 93 s each on one H100.", "r²SCAN with spin–orbit coupling phonons and phonon-limited resistivity, in the DFT code, 2 runs (8 atoms): 297 to 300 s each on one H100."]}